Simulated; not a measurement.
{"property": "hyperfine couplings of a paramagnetic defect, as ESR and ENDOR would see them", "host": "β-Si₃N₄", "formula": "Si3N4", "defect": "Mg on a site of Si", "symbol": "Mg_Si", "charge": -1, "spin_S": "1/2", "method": "Every coupling is calculated by DFT, and not measured, in the plane-wave PAW program VASP 6.6.1 (a patched build), with the tensors as in Szász, Hornos, Marsman and Gali (Phys. Rev. B 88, 075202). Each is under its method's name: the screened hybrid HSE06; DD-PBE0, an unscreened hybrid with a share of 1/ε∞ = 0.248 of exact exchange (with ε∞ from r²SCAN in our DFT code); the meta-GGA r²SCAN; or the GGA PBEsol. With less exact exchange a trapped carrier tends to spread further. The cell has 168 sites, on r²SCAN's lattice from our DFT code, with the Γ point alone, a cutoff of 405 eV and the PAW files Mg_pv, N and Si_GW. The starting structure and the spin came from an earlier search over sites, shapes and spins, in r²SCAN and HSE06 in our DFT code. HSE06 relaxed it at that spin, aiming at forces under 0.05 eV/Å. Each method was then made self-consistent at that one structure and spin, from HSE06's orbitals. The contact term includes VASP's perturbative term for the core's polarisation at N, which VASP finds with a GGA's potential in every method. It leaves out the frozen core's polarisation at Mg and Si. The calculation is scalar-relativistic, with no spin–orbit coupling, and so has no g shift and no orbital term. It has no vibrations either. Nuclear spins, moments and abundances are from EasySpin's table, after Stone (IAEA INDC(NDS)-0658 and 0650).", "lab_check": "For nuclei other than transition-metal guests' own, the method passed its check against 73 measured couplings of 45 centres: HSE06's median error in a coupling's size was 7%, with 65 within 30%. DD-PBE0's was 7%, r²SCAN's 10% and PBEsol's 19%. HSE06's median error in 16 measured quadrupole couplings' sizes was 8%, and 58 of 71 centres had the point group of their source's model. Signs weren't checked, and many of the measured values were read from abstracts or from others' tables. Another 8 measured centres have no finished calculation.", "known_error": "In tests in HSE06 on a few centres, the largest coupling of the atom with the most spin changed by up to 7% in a cell twice as large (5 centres, in SiC, AlN, Si₃N₄ and HfO₂), by up to 3% with a higher cutoff and finer grids (9 centres), and by under 1% when relaxed further (10). In the first two of those tests, weaker couplings changed by up to 11% and 6%. All of those were at the Γ point. For five more centres in smaller cells of InGaZnO₄, In₂O₃ and ZnO, three of them at a mean-value point, the higher cutoff and finer grids changed none by over 4%. In narrower gaps the spin reaches further, and the errors are larger: for Se⁺ in Si, in PBEsol, 512 sites on a mesh changed the nearest Si's coupling by about 20%, and a weaker one by over a factor of two. Each PAW file was tested on a few small radicals or free ions, against all-electron X2C in PySCF in the same functional, with the coupling's operator by our own code. Each isotope below has VASP's error in a for the worst test with s-like spin, and for the worst with pure p or d spin, whose a comes from polarisation alone, where there was such a test. Those errors are percentages of the all-electron HSE06 value, and a positive one lies on the side away from zero. With p or d spin, much of r²SCAN's and PBEsol's difference from HSE06 in a is this error in the core's treatment, so b and the atoms' spins compare the functionals more fairly. The field gradients weren't tested in that way. Quadrupole couplings of B, Zn, Ga, Ge and In may be somewhat off. Searching 61 defects again, with three times the random moves, found a lower state at 7 of their 183 stable charges (4%).", "definitions": "Couplings are for H = S·A·I, with the state's whole spin S, and include the sign of the isotope's magnetic moment. The isotropic part a is the contact term. The axial part b is half of the dipolar principal value of largest size, so an axial tensor has a + 2b along its axis and a − b across it. At g = 2, 28.0 MHz splits a line by 1 mT. Vzz is the electric field gradient's principal value of largest size, and η is |Vxx − Vyy|/|Vzz|. In the methods other than HSE06, b and Vzz are from the principal values whose axes lie nearest to HSE06's. An atom's spin is the net spin, in electrons, of all the space that is nearer to it than to any other atom, so a vacancy's is shared among its neighbours. The parts by angular momentum are those within its PAW sphere, which misses much of a diffuse orbital and can take in some of a neighbour's. Places are in Å from the defect's middle. They and the axes are in the Cartesian frame of the primitive cell below. A small v is a vacancy.", "structure_in_HSE06": {"in_words": "One Mg lies on a 4-fold site of Si, with 4 N at 1.93 to 2.01 Å.", "atoms_as_element_x_y_z_spin": ["Mg 0.00 0.00 0.00 0.00", "N 0.06 0.98 1.65 0.00", "N 0.06 0.98 -1.65 0.00", "N -1.49 -1.23 0.00 0.00", "N 1.57 -1.27 0.00 0.74"]}, "spin_on_all_atoms_by_element": {"HSE06": {"Mg": 0.0, "N": 0.99, "Si": 0.01}, "DD-PBE0": {"Mg": 0.0, "N": 0.99, "Si": 0.01}, "r²SCAN": {"Mg": 0.0, "N": 1.0, "Si": 0.0}, "PBEsol": {"Mg": 0.0, "N": 0.98, "Si": 0.02}}, "isotopes": {"²⁵Mg": {"I": "5/2", "γ/2π_MHz/T": -2.608, "Q_barn": 0.199, "natural_abundance_percent": 10.0, "tests_on_radicals": {"with s-like spin": {"all_electron_a_in_HSE06_MHz": -177, "VASP's_error_percent": {"HSE06": 0, "r²SCAN": -6, "PBEsol": 0}}, "VASP's_error_in_b_in_HSE06_percent": 1}}, "¹⁴N": {"I": "1", "γ/2π_MHz/T": 3.078, "Q_barn": 0.02044, "natural_abundance_percent": 99.632, "tests_on_radicals": {"with s-like spin": {"all_electron_a_in_HSE06_MHz": 127, "VASP's_error_percent": {"HSE06": 2, "r²SCAN": 13, "PBEsol": 5}}, "with pure p spin": {"all_electron_a_in_HSE06_MHz": 26.2, "VASP's_error_percent": {"HSE06": 6, "r²SCAN": 67, "PBEsol": 22}}, "VASP's_error_in_b_in_HSE06_percent": 3}}, "²⁹Si": {"I": "1/2", "γ/2π_MHz/T": -8.465, "natural_abundance_percent": 4.6832, "tests_on_radicals": {"with s-like spin": {"all_electron_a_in_HSE06_MHz": -416, "VASP's_error_percent": {"HSE06": 1, "r²SCAN": -5, "PBEsol": 2}}, "with pure p spin": {"all_electron_a_in_HSE06_MHz": -145, "VASP's_error_percent": {"HSE06": 3, "r²SCAN": -15, "PBEsol": 8}}, "VASP's_error_in_b_in_HSE06_percent": -1}}}, "about_the_shells": "No symmetry was imposed on the runs. The approximate point group has those of the crystal's operations that keep the nearby atoms within 0.07 Å (0.2 Å in a flexible network, if its bonds match), and the main spins and their couplings within 15%, in HSE06 or on a mesh if one was run. Spins and tensors are averaged over it, since the supercell and its k-point often have less symmetry than the defect. Where they split like nuclei by more than that, the group found is too low. A shell is the nuclei of one element that lie about as far from the defect's middle and whose principal values match within about 5% of the largest, by symmetry or by chance. Its values are their mean, and its place, neighbours and axis are those of one of them. Only the defect's own atoms, those with the most spin and the most strongly coupled are given, and none that lies nearly as close to the defect's image in the next cell. The values are for one frozen structure, whose spin can be gathered on fewer atoms than ESR finds. A real centre that hops or tunnels between like distortions shows their average, and one on another of the host's sites may differ.", "approximate_point_group": "Cs", "shells": [{"nucleus": "²⁵Mg", "count": 1, "role": "the defect's own", "place_Å": "0.00 0.00 0.00", "from_the_nearest_atom_with_the_most_spin_Å": 2.01, "neighbours": "4 N at 1.93 to 2.01 Å", "spin_on_each_atom": {"HSE06": -0.001, "DD-PBE0": -0.001, "r²SCAN": -0.002, "PBEsol": -0.001}, "spin_in_its_sphere_in_HSE06": {"s": -0.001, "p": -0.002}, "isotropic_a_MHz": {"HSE06": 2.72, "DD-PBE0": 2.71, "r²SCAN": 2.6, "PBEsol": 2.15}, "axial_b_MHz": {"HSE06": -0.17, "DD-PBE0": -0.17, "r²SCAN": -0.14, "PBEsol": -0.14}, "principal_values_in_HSE06_MHz": [2.95, 2.84, 2.38], "axis_of_b_in_HSE06": "0.76 -0.65 0.00", "quadrupole_coupling_eQVzz/h_MHz": {"HSE06": 8.84, "DD-PBE0": 8.81, "r²SCAN": 8.3, "PBEsol": 7.14}, "η_in_HSE06": 0.57}, {"nucleus": "¹⁴N", "count": 1, "role": "the one with the most spin in HSE06", "place_Å": "1.57 -1.27 0.00", "neighbours": "2 Si at 1.74 Å and 1 Mg at 2.01 Å", "spin_on_each_atom": {"HSE06": 0.741, "DD-PBE0": 0.743, "r²SCAN": 0.684, "PBEsol": 0.543}, "spin_in_its_sphere_in_HSE06": {"s": 0.018, "p": 0.488}, "isotropic_a_MHz": {"HSE06": 23.6, "DD-PBE0": 23.1, "r²SCAN": 42.7, "PBEsol": 13.5}, "core's_part_of_a_in_HSE06_MHz": -35.3, "axial_b_MHz": {"HSE06": 35.9, "DD-PBE0": 36.0, "r²SCAN": 33.9, "PBEsol": 26.1}, "principal_values_in_HSE06_MHz": [95.4, -12.4, -12.2], "axis_of_b_in_HSE06": "0.00 0.00 1.00", "quadrupole_coupling_eQVzz/h_MHz": {"HSE06": 4.95, "DD-PBE0": 4.97, "r²SCAN": 4.48, "PBEsol": 3.32}, "η_in_HSE06": 0.72}, {"nucleus": "²⁹Si", "count": 2, "place_Å": "3.09 -0.44 0.00", "from_the_nearest_atom_with_the_most_spin_Å": 1.74, "neighbours": "4 N at 1.72 to 1.74 Å", "spin_on_each_atom": {"HSE06": 0.004, "DD-PBE0": 0.004, "r²SCAN": 0.001, "PBEsol": 0.005}, "spin_in_its_sphere_in_HSE06": {"s": -0.003, "p": -0.006, "d": 0.007}, "isotropic_a_MHz": {"HSE06": 28.5, "DD-PBE0": 28.5, "r²SCAN": 27.6, "PBEsol": 19.8}, "axial_b_MHz": {"HSE06": 0.34, "DD-PBE0": 0.34, "r²SCAN": 0.32, "PBEsol": 0.41}, "principal_values_in_HSE06_MHz": [29.2, 28.3, 28.1], "axis_of_b_in_HSE06": "-0.13 0.99 0.00"}, {"nucleus": "¹⁴N", "count": 2, "place_Å": "1.41 -1.14 -2.84", "from_the_nearest_atom_with_the_most_spin_Å": 2.85, "neighbours": "3 Si at 1.74 to 1.77 Å", "spin_on_each_atom": {"HSE06": 0.08, "DD-PBE0": 0.079, "r²SCAN": 0.09, "PBEsol": 0.095}, "spin_in_its_sphere_in_HSE06": {"s": 0.003, "p": 0.059}, "isotropic_a_MHz": {"HSE06": 5.72, "DD-PBE0": 5.62, "r²SCAN": 7.43, "PBEsol": 3.78}, "core's_part_of_a_in_HSE06_MHz": -4.49, "axial_b_MHz": {"HSE06": 4.65, "DD-PBE0": 4.61, "r²SCAN": 5.17, "PBEsol": 5.01}, "principal_values_in_HSE06_MHz": [15.0, 1.07, 1.06], "axis_of_b_in_HSE06": "0.01 0.00 1.00", "quadrupole_coupling_eQVzz/h_MHz": {"HSE06": -1.55, "DD-PBE0": -1.56, "r²SCAN": -1.46, "PBEsol": -1.35}, "η_in_HSE06": 0.08}, {"nucleus": "²⁹Si", "count": 4, "place_Å": "3.01 -0.45 -2.90", "from_the_nearest_atom_with_the_most_spin_Å": 3.34, "neighbours": "4 N at 1.73 to 1.74 Å", "spin_on_each_atom": {"HSE06": 0.0, "DD-PBE0": 0.0, "r²SCAN": 0.0, "PBEsol": 0.001}, "spin_in_its_sphere_in_HSE06": {"d": 0.001}, "isotropic_a_MHz": {"HSE06": 3.35, "DD-PBE0": 3.26, "r²SCAN": 3.98, "PBEsol": 3.63}, "axial_b_MHz": {"HSE06": -0.54, "DD-PBE0": -0.54, "r²SCAN": -0.54, "PBEsol": -0.44}, "principal_values_in_HSE06_MHz": [3.96, 3.82, 2.26], "axis_of_b_in_HSE06": "-0.45 -0.35 0.82"}, {"nucleus": "²⁹Si", "count": 2, "place_Å": "0.01 -0.06 -2.92", "from_the_nearest_atom_with_the_most_spin_Å": 3.52, "neighbours": "4 N at 1.64 to 1.77 Å", "spin_on_each_atom": {"HSE06": 0.0, "DD-PBE0": 0.0, "r²SCAN": 0.0, "PBEsol": 0.001}, "spin_in_its_sphere_in_HSE06": {"p": -0.001, "d": 0.001}, "isotropic_a_MHz": {"HSE06": 3.36, "DD-PBE0": 3.29, "r²SCAN": 4.05, "PBEsol": 3.58}, "axial_b_MHz": {"HSE06": -0.39, "DD-PBE0": -0.39, "r²SCAN": -0.38, "PBEsol": -0.33}, "principal_values_in_HSE06_MHz": [3.79, 3.7, 2.58], "axis_of_b_in_HSE06": "0.49 -0.36 0.80"}, {"nucleus": "¹⁴N", "count": 2, "place_Å": "3.88 -0.90 1.46", "from_the_nearest_atom_with_the_most_spin_Å": 2.76, "neighbours": "3 Si at 1.72 to 1.74 Å", "spin_on_each_atom": {"HSE06": 0.018, "DD-PBE0": 0.018, "r²SCAN": 0.02, "PBEsol": 0.023}, "spin_in_its_sphere_in_HSE06": {"s": 0.001, "p": 0.014}, "isotropic_a_MHz": {"HSE06": 0.83, "DD-PBE0": 0.85, "r²SCAN": 1.0, "PBEsol": 0.23}, "core's_part_of_a_in_HSE06_MHz": -1.09, "axial_b_MHz": {"HSE06": 1.29, "DD-PBE0": 1.29, "r²SCAN": 1.4, "PBEsol": 1.39}, "principal_values_in_HSE06_MHz": [3.41, -0.47, -0.46], "axis_of_b_in_HSE06": "0.72 0.39 0.57", "quadrupole_coupling_eQVzz/h_MHz": {"HSE06": -2.33, "DD-PBE0": -2.34, "r²SCAN": -2.24, "PBEsol": -2.13}, "η_in_HSE06": 0.11}, {"nucleus": "²⁹Si", "count": 2, "place_Å": "5.45 -1.64 -1.46", "from_the_nearest_atom_with_the_most_spin_Å": 4.17, "neighbours": "4 N at 1.73 Å", "spin_on_each_atom": {"HSE06": 0.0, "DD-PBE0": 0.0, "r²SCAN": 0.0, "PBEsol": 0.0}, "isotropic_a_MHz": {"HSE06": 0.97, "DD-PBE0": 0.91, "r²SCAN": 1.24, "PBEsol": 1.33}, "axial_b_MHz": {"HSE06": -0.23, "DD-PBE0": -0.23, "r²SCAN": -0.2, "PBEsol": -0.15}, "principal_values_in_HSE06_MHz": [1.25, 1.15, 0.51], "axis_of_b_in_HSE06": "0.95 -0.30 -0.10"}], "agreement_between_methods": {"about": "Each is against HSE06. The overlap is 1 − Σ|s − s′|/Σ(|s| + |s′|) over all atoms, and is 1 where their spins are the same. The counts and the mean are over the shells above that have a principal value of 5 MHz or more in HSE06, and the mean is of the changes' sizes, in the principal value whose axis lies nearest to that of HSE06's largest. DD-PBE0 has nearly HSE06's share of exact exchange in this host, so their agreement is little test.", "DD-PBE0": {"overlap_of_the_atoms'_spins": 1.0, "shells_with_the_same_sign_of_a": "3 of 3", "same_strongest_shell": true, "mean_change_in_the_largest_principal_value_percent": 1}, "r²SCAN": {"overlap_of_the_atoms'_spins": 0.94, "shells_with_the_same_sign_of_a": "3 of 3", "same_strongest_shell": true, "mean_change_in_the_largest_principal_value_percent": 12}, "PBEsol": {"overlap_of_the_atoms'_spins": 0.8, "shells_with_the_same_sign_of_a": "3 of 3", "same_strongest_shell": true, "mean_change_in_the_largest_principal_value_percent": 23}}, "host_crystal": {"space_group": "P6_3/m", "primitive_cell_Å": ["0.0000 0.0000 -2.9061", "3.8027 -6.5865 0.0000", "-7.6055 0.0000 0.0000"], "supercell_matrix": [[0, 2, 1], [0, 1, -1], [-4, -1, 0]], "nearest_image_Å": 13.2}, "run_times": ["a rough start in PBEsol or PBEsol+U, an HSE06 relaxation, and the couplings in HSE06 and then in the three other methods, in VASP (168 atoms): 2,597 s on 16 vCPUs (AMD EPYC)."]}